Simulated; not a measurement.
{"formula": "SnGe", "space_group": "F-43m", "property": "shifts of the vibrations at Γ with pressure", "method": {"name": "harmonic modes at Γ, from force constants by perturbation theory in r²SCAN, in cells with 2% less and more volume, with the shape and atoms relaxed", "program": "The DFT code, with our own scripts for the modes and their slopes", "known_error": "In our only test on a metal, Sb, the slope was nearly twice the measured one, while in 14 insulators without moments, half of 62 measured slopes, all under 10 cm⁻¹ per GPa, were met within 0.4."}, "notes": ["A Grüneisen parameter is −d ln ν/d ln V, and a slope is that times the frequency over the bulk modulus, both at zero pressure and 0 K.", "In our tests on 20 non-magnetic metals in r²SCAN, 1.5 times the k-points along each axis changed the highest line's Grüneisen parameter by 3% or less in 18, and by 10 and 14% in the other two.", "In our tests, two codes' Grüneisen parameters differed by up to 0.15 for lines above 170 cm⁻¹, and mostly by up to 0.4 for those from 90 to 150, and none under 90 was compared.", "The k-points can move a metal's low modes far: in our tests a denser mesh raised one by half in one metal, and made a large imaginary one real in another.", "The values leave out spin–orbit coupling.", "The remaining notes are on the crystal's structure and ground state.", "r²SCAN puts grey tin, the reference for Sn, about 0.1 eV per atom too far below white tin, the metal (against the real difference in Mehl et al., arXiv:2010.07168). So a metal's formation energy can be about 0.1 eV too high for each Sn atom, as our fit to measured intermetallics also finds, with a wide scatter. That changes its energy above the hull only where elemental Sn is a competing phase."], "caution": "Some of these results are doubtful; see the notes after them.", "values": {"highest_mode_slope_cm-1_per_GPa": 5.2, "highest_mode_gruneisen_parameter": 1.2, "least_gruneisen_parameter_of_modes_from_50_cm-1": 1.2, "modes": [{"frequency_cm-1": 236, "symmetry": "T2", "allowed_in": "Raman and infrared", "gruneisen_parameter": 1.2, "slope_cm-1_per_GPa": 5.2, "kinetic_energy_and_motion": "Ge 62%, Sn 38%"}], "bulk_modulus_GPa": 55}, "structure": {"cell": {"a": 6.129}, "sites": [["Sn", "4a", 0, 0, 0], ["Ge", "4c", 0.25, 0.25, 0.25]], "relaxed_in": "r²SCAN", "starting_structure": "a calculated one from the Alexandria database"}, "ground_state": {"method": "r²SCAN", "program": "dft", "energy_above_hull_meV_per_atom": 30, "magnetic_order": "none"}, "notes_on_the_results": {"notes": ["If it's really a metal, free electrons largely hide the infrared lines.", "A separate calculation of its harmonic spectrum, by frozen waves, found no imaginary mode at its own wavevectors.", "The remaining notes are on the crystal's structure and ground state.", "Only estimates put some other structures of this formula higher, so one may still be lower. They rest partly on a stored DFT result in the DFT code's r²SCAN+rVV10, shifted by a fit to the scale of the DFT code's r²SCAN, and partly on a structure that a learned potential relaxed, and DFT didn't.", "The ground state's bands, in r²SCAN, touch or overlap only slightly, and that functional can close a real gap."]}, "run_times": {"this_property": ["r²SCAN relaxation in a fixed cell, 3 runs (2 atoms, 15×15×15 k-mesh, 1 step): 8 to 9 s each on 4 vCPUs (AMD EPYC), summing to 25 s.", "r²SCAN DFPT Γ-point phonons with their ground state, 3 runs (2 atoms, 15×15×15 k-mesh): 39 to 43 s each on 16 vCPUs (AMD EPYC), summing to 2.0 min.", "Together these used 34 vCPU-minutes."]}}